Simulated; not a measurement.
{"formula": "Tl2PuSe3", "space_group": "P2_1/m", "property": "magnetic ground state among collinear orders", "method": {"name": "r²SCAN+rVV10", "program": "dft", "known_error": "On compounds of Ce, Yb and the actinides in our tests, it told rightly whether a magnet has a net moment or is an antiferromagnet in 29 of 41, and gave moments to 30 of 43 that have no magnetic order."}, "notes": ["The moments are spins alone, and a site's is that within a sphere whose radius is about 0.4 of its atom's shortest bond.", "A label such as Se1 counts that element's sites, in the structure's order.", "The values with spin–orbit coupling rest on a further run, with no atom moved and the spins started along c. All the others leave it out. A small change in an actinide's spin doesn't show that the coupling matters little.", "A partly filled 5f shell has several states in r²SCAN, and a calculation can end in one that is up to 0.1 eV per atom above the lowest, with another gap and another ranking of the magnetic orders.", "The moments on plutonium are the spins alone, without the orbital moment, which opposes the spin and is usually as large or larger. The real moments on plutonium, and their order, may be quite different, or they may vanish. With five 5f electrons plutonium's real moment is about 1 μB at most, and with six it is zero, so a larger spin here doesn't mean a larger real moment.", "r²SCAN puts the filled 5f levels of plutonium too high and the empty ones too low, so the real gap may be much wider than r²SCAN's."], "caution": "Some of these results are doubtful; see the notes after them.", "structure": {"cell": {"a": 8.043, "b": 4.231, "c": 10.628, "beta": 94.02}, "sites": [["Tl", "2e", 0.0702, 0.25, 0.164], ["Tl", "2e", 0.7576, 0.25, 0.5058], ["Pu", "2e", 0.4182, 0.25, 0.8324], ["Se", "2e", 0.1231, 0.25, 0.6869], ["Se", "2e", 0.4479, 0.25, 0.3052], ["Se", "2e", 0.7019, 0.25, 0.0131]], "relaxed_in": "r²SCAN+rVV10", "starting_structure": "a calculated one from the Open Quantum Materials Database"}, "values": {"magnetic_order": "antiferromagnetic", "kind_of_order_is_decided_in_this_method": true, "net_moment_μB_per_formula_unit": 0.0, "site_moments_μB": {"Pu": [4.26, -4.26], "Se1": [0.1, -0.1], "Se3": [0.06, -0.06]}, "with_spin_orbit": {"sizes_of_spin_moments_μB": {"Pu": 3.98}}, "without_it_on_the_same_k_points": {"sizes_of_spin_moments_μB": {"Pu": 4.26}}, "list_of_orders_from_another_structure_or_filling": [{"order": "the ground state's order (spins opposed in all of the Pu–Pu pairs at 4.24 Å, half at 4.27 Å, half at 7.59 Å and none at 8.05 Å)", "energy_meV_per_magnetic_atom": -110}, {"order": "spins opposed in all of the Pu–Pu pairs at 4.24 Å, half at 4.27 Å, half at 7.59 Å and all at 8.05 Å", "energy_meV_per_magnetic_atom": -107}, {"order": "spins opposed in none of the Pu–Pu pairs at 4.24 Å, none at 4.27 Å, all at 7.59 Å and all at 8.05 Å", "energy_meV_per_magnetic_atom": -7.7}, {"order": "spins opposed in none of the Pu–Pu pairs at 4.24 Å, none at 4.27 Å, none at 7.59 Å and all at 8.05 Å", "energy_meV_per_magnetic_atom": -5.9}, {"order": "parallel spins", "energy_meV_per_magnetic_atom": 0}]}, "ground_state": {"method": "r²SCAN+rVV10", "program": "dft", "energy_above_hull_meV_per_atom": 23}, "notes_on_the_results": {"notes": ["By their coarse meshes of k-points, the list's energies can be several meV off.", "Another structure of this formula, one from Alexandria in space group C2/m, lies 7 meV per atom below the crystal.", "Spins are opposed in all of the Pu–Pu pairs at 4.23 Å and in half at 4.27 Å. The spins form alternating (012) layers, 3.3 Å apart.", "This is the lowest state found from ten collinear starts. The list's distances and energies, per Pu, are from rougher runs with fewer k-points, on the structure to which parallel spins first relaxed. With the two compared states relaxed and with the full k-points, this state lies 3.3 meV per Pu below parallel spins. The list leaves out further states, from −3.0 up.", "Parallel spins gain 103 meV per Pu by a distortion that changes the crystal's symmetry, to which an opposed order led, and the comparison allows for that. Much of that gain may come from another filling of the f orbitals, and not from the atoms' moves.", "In its magnetic order, a distortion strains the crystal by up to 0.4% and shifts atoms by up to 0.01 Å, which is averaged out in the structure that is given.", "The list is from before parallel spins gained 103 meV per Pu, so its differences hold much of that gain, and aren't couplings of the spins.", "The ground state's band edges weren't searched for again with spin–orbit coupling, so its gap with that may be too wide."]}}